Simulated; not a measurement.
{"formula": "NaMgCrCl6", "space_group": "P-31c", "property": "magnetic ground state among collinear orders", "method": {"name": "r²SCAN+U (U = 1 eV on Cr)", "program": "dft", "known_error": "On oxides and halides with a U in our tests, it told rightly whether a magnet has a net moment or is an antiferromagnet in 158 of 184, missed measured ordered moments by 0.3 μB on average, and gave an order to 10 of 11 that really have none. Its competing phases and elements may have used any of our builds. Put on one zero, their energies agreed within 0.13 meV per atom in nine of ten, but about one magnetic run in fifty ended in another state."}, "notes": ["The moments are spins alone, and a site's is that within a sphere whose radius is about 0.4 of its atom's shortest bond.", "In our tests on five chlorides and bromides, the gap in r²SCAN with a U was up to 1.5 eV too narrow."], "caution": "Some of these results are doubtful; see the notes after them.", "structure": {"cell": {"a": 6.27, "c": 12.191}, "sites": [["Na", "2b", 0, 0, 0], ["Mg", "2c", "1/3", "2/3", 0.25], ["Cr", "2d", "2/3", "1/3", 0.25], ["Cl", "12i", 0.0156, 0.3687, 0.6381]], "relaxed_in": "r²SCAN+U (U = 1 eV on Cr)", "starting_structure": "a calculated one from the Alexandria database"}, "values": {"magnetic_order": "ferromagnetic", "kind_of_order_is_decided_in_this_method": false, "net_moment_μB_per_formula_unit": 3.0, "magnetisation_T": 0.17, "site_moments_μB": {"Cr": 2.75}, "list_of_orders": [{"order": "parallel spins", "energy_meV_per_magnetic_atom": 0}, {"order": "spins opposed in none of the Cr–Cr pairs at 6.27 Å and half at 7.09 Å", "energy_meV_per_magnetic_atom": 0.1}, {"order": "spins opposed in none of the Cr–Cr pairs at 6.27 Å and all at 7.09 Å", "energy_meV_per_magnetic_atom": 0.3}, {"order": "spins opposed in 2/3 of the Cr–Cr pairs at 6.27 Å and 1/3 at 7.09 Å", "energy_meV_per_magnetic_atom": 0.3}]}, "ground_state": {"method": "r²SCAN+U", "program": "dft", "energy_above_hull_meV_per_atom": 0}, "notes_on_the_results": {"notes": ["By their coarse meshes of k-points, the list's energies can be several meV off.", "The lowest orders that were compared lie within 1 meV per magnetic atom of each other, so in this method the crystal would order only below about 10 K, if at all, unless other pairs of spins couple more strongly.", "The magnetic order is undecided, since the lowest states are too close to rank with confidence. One of them has opposed spins and no net moment, and the values are for another.", "This is the lowest state found from seven collinear starts. The list's distances and energies, per Cr, are from rougher runs with fewer k-points, on the structure relaxed from parallel spins. The gap depends on the order: in r²SCAN+U and on the same k-points, another state, with opposed spins and no net moment, has a gap that is 0.07 eV wider. In the rougher runs, an opposed order at +0.4 meV per Cr has a gap in r²SCAN+U that is 0.12 eV wider than parallel spins'. The list leaves out further states, from +0.4 up."]}}